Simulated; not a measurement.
{"formula": "Nb12WO33", "space_group": "C2", "property": "band gap", "method": {"name": "HSE06, without phonons or spin–orbit coupling, but for the values that name the coupling", "program": "dft", "known_error": "In our tests on 25 oxides of early transition metals to which it gave 2 to 4 eV, HSE06 missed the measured gap, mostly an edge of absorption, by 0.4 eV on average, and was usually too wide."}, "notes": ["The change that spin–orbit coupling makes to the gap is from HSE06 made self-consistent with it.", "Coordinates of k are in the reciprocal axes of the conventional cell."], "structure": {"cell": {"a": 22.432, "b": 3.822, "c": 17.837, "beta": 123.4}, "sites": [["Nb", "4c", 0.035, 0.0085, 0.2867], ["Nb", "4c", 0.0828, -0.0323, 0.619], ["Nb", "4c", 0.1311, 0.5122, 0.2324], ["Nb", "4c", 0.1333, 0.9962, 0.9543], ["Nb", "4c", 0.2011, 0.0061, 0.5262], ["Nb", "4c", 0.248, 0.5003, 0.1375], ["W", "2a", 0, 0.2537, 0], ["O", "2b", 0, -0.0071, 0.5], ["O", "4c", 0.0241, 0.0035, 0.6735], ["O", "4c", 0.0338, 0.5079, 0.0986], ["O", "4c", 0.0496, 0.0037, 0.8442], ["O", "4c", 0.0496, 0.5077, 0.2708], ["O", "4c", 0.072, 1.0018, 0.0137], ["O", "4c", 0.0903, 0.494, 0.6313], ["O", "4c", 0.1055, 0.0087, 0.2316], ["O", "4c", 0.1223, 0.007, 0.4038], ["O", "4c", 0.1479, 0.0019, 0.5749], ["O", "4c", 0.1494, 0.5006, 0.9908], ["O", "4c", 0.1748, -0.0022, 0.7504], ["O", "4c", 0.1793, 0.5054, 0.1763], ["O", "4c", 0.1969, 0.0029, 0.9189], ["O", "4c", 0.2067, 0.5074, 0.349], ["O", "4c", 0.2218, 0.5063, 0.5195], ["O", "4c", 0.2243, 1.0013, 0.1029]], "relaxed_in": "r²SCAN", "starting_structure": "a calculated one from the Materials Project"}, "values": {"band_gap_eV": 3.44, "gap_type": "indirect", "valence_top_at": "zone-boundary point k = (0.5, 0.5, 0)", "conduction_bottom_at": "Γ", "least_direct_gap_eV": 3.58, "least_direct_gap_at": "Γ", "band_gap_with_spin_orbit_eV": 3.44, "least_direct_gap_with_spin_orbit_eV": 3.58}, "ground_state": {"method": "r²SCAN", "program": "dft", "energy_above_hull_meV_per_atom": 0, "band_gap_eV": 2.5, "band_gap_with_spin_orbit_eV": 2.5, "magnetic_order": "none"}, "run_times": {"this_property": ["HSE06 single point with band energies (46 atoms, 24 k-points, bands at 2 k-points): 92 s on 32 vCPUs (AMD EPYC).", "HSE06 single point with band energies (46 atoms, 12 k-points, bands at 1 k-point): 3.0 min on 16 vCPUs (AMD EPYC).", "HSE06+SOC single point with band energies (46 atoms, 12 k-points, bands at 1 k-point): 55 min on 8 vCPUs (Intel Xeon).", "Together these used 8.9 vCPU-hours."]}}